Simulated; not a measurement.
{"property": "core-level binding energies and their shifts (XPS)", "surface": "bare Ge(100), with buckled dimers (p(2×2))", "species": "What this step leaves on the surface.", "step": "Dissociative adsorption, on bare Ge(100), with buckled dimers (p(2×2)): NH₃ dissociates at a bond to H", "equation": "NH₃ → NH₂* + H*", "notation": "A star marks what is bound to the surface.", "molecules": ["NH₃, ammonia"], "structure_from": "r²SCAN+rVV10 in our DFT code relaxed it, after a search with a learned potential. In that functional the step's energy is -1.07 eV, where a negative one is downhill. That doesn't show that the step occurs, and the product may have lower forms.", "series": ["Core levels after a step on several surfaces: NH₃ dissociates at a bond to H, changing the surface", "Core levels after a step on bare Ge(100), with buckled dimers (p(2×2)): HY dissociates at a bond to H, changing the molecule HY"], "slab": "The slab was cut from the bulk crystal, with 7 atomic layers and an H-capped back. The lowest 2 layers and their H are held. Here its cell has 56 Ge, 19 H and N in all, on 1.28 nm², which makes 0.78 of the added species per nm². The p(2×2) buckling stands in for the real face's closely related c(4×2).", "definition": "A binding energy is the energy that takes one electron out of that atom's core shell, with the other electrons relaxed and the nuclei held, as in the main line of an X-ray photoelectron spectrum (XPS). It counts from the clean face's vacuum level, with the substrate's own lines held where they are on the clean face, as spectra are aligned in practice. A measured spectrum counts from the sample's Fermi level, and so lies several eV lower, so it's the distances between the lines here, the substrate's included, that compare with one. A shift is this line less the other, so that a positive one is a higher binding energy. Its initial-state part is the change in the depth of the shell's Kohn–Sham level without a hole, and its final-state part is the rest, which is negative where the hole is better screened. Satellites, multiplets and vibrations are left out.", "method": "Plane-wave PAW DFT in VASP 6.6.1, in r²SCAN, HSE06 and PBEsol, all on that one structure, with a cutoff of 450 eV, real-space projectors, Gaussian smearing of 0.05 eV, a shifted 2×2 mesh, and the Coulomb kernel cut off across the vacuum. The PAW files are Ge_d, H and N_GW. Each energy is the difference of two self-consistent total energies, with and without the hole (ΔSCF). The hole is spherical and has no spin, and the rest of the core is frozen. The runs have no spin. The electron leaves the slab. Our own classical correction turns the thin slab, with a hole in every cell, into a thick solid with one hole. It treats the hole as a charge in a layered dielectric (after Komsa and Pasquarello, Phys. Rev. Lett. 110, 095505, 2013), whose permittivity is the slab's own answer to a field in r²SCAN. With a hole the bands' fillings are held, with few or no empty bands, so VASP's warnings of too few bands and of their order are expected. The energy is minimised until a step gains under 3 meV, or for at most 16 steps (twice, if those still gain over 30), in PBEsol from the ground state's orbitals, and then in each other functional from the last one's. That aims at the state which grows out of the ground state, though where the hole pulls an empty level down, electrons can drift into it. Ge's 3d shell is in the valence, so a hole in its 3p shell stands in for one in 3d. HSE06 took one point of that mesh, plus r²SCAN's change from there to the whole mesh. Charges are Bader's, from critic2, and count the hole's own. They're only a rough guide to a shift, since a hole makes its atom's basin swell, and the border between two atoms of one element moves easily. So a species' gain of Bader electrons overstates what the hole draws from the slab, most of all where its atom is bonded to the surface. A bond here is a distance within about 0.4 Å of the sum of two covalent radii.", "scale": "The calculation gives only differences, so each functional is made to match one measured line of each element, which no shift depends on: N 1s at 405.52 eV in NH3 gas (as given by Jana and Herbert, 2023); Ge 3d5/2 at 36.85 eV in GeH4 gas (our estimate from the unresolved doublet's 36.9 eV in Perry and Jolly, 1973, on a later calibration).", "known_errors": "Our lab check was on bare and ended faces of Si, Ge, diamond and SiC, small organic molecules on Si and Ge, and bare III–V faces. r²SCAN missed 31 measured shifts between two lines of one element in one sample by 0.12 eV on average, or 25% of their mean size (HSE06 by 0.12 eV and PBEsol by 0.14 eV), and by 0.6 at most, and had the right sign in 24 of the 25 of 0.2 eV or more. It missed 6 distances between lines of unlike elements by 0.17 eV on average, or 0.06% (HSE06 by 0.16 eV and PBEsol by 0.24 eV), and by 0.3 at most. In a change of those from one species or surface to another it missed by 0.23 eV, or 25% of the changes' mean size. That met our own marks. On the molecules by which we chose the PAW files, r²SCAN's shifts differed on average from those of all-electron PySCF, whose whole core relaxes, by 0.04 eV for N (1%; 8 molecules; 0.02 eV in the final-state part alone) and 0.04 eV for Ge (1%; 5 molecules; 0.10 eV in the final-state part alone). In tests on a few insulators and semiconductors, a line moved by 0.03 eV on average and 0.16 at most with the holes twice as far apart, at the same coverage (21 holes, in PBEsol); by 0.03 eV on average and 0.10 at most with a thicker slab (9 holes, in PBEsol); by 0.01 eV on average and 0.08 at most with a finer k-mesh (15 holes, in PBEsol); by 0.03 eV on average and 0.13 at most with a cutoff of 600 eV and exact projectors (9 holes, in r²SCAN). No shift of a surface species from a free molecule was checked against measurements, and such a one also has the error of the face's vacuum level. The lines are for this coverage, and include the field of the species in the other cells. In three PBEsol tests outside metals, a quarter of the coverage moved a line by 0.14 to 0.37 eV, or 14 to 27% of the species' change to the vacuum level. A line also depends on its structure: bonds 0.02 Å shorter moved one molecule's Hf 4f by 0.22 eV.", "substrate": {"about": "Its own lines are of a hole on one atom near the clean slab's middle, which is only 4 Å under its outermost atoms, moved by their initial-state shifts to the mean of that element's atoms there.", "binding_energy_eV": {"Ge 3d5/2": {"r²SCAN": 33.8, "HSE06": 33.82, "PBEsol": 33.82}}, "standard_deviation_of_those_atoms'_levels_in_r²SCAN_eV": {"Ge": 0.07}, "electronic_permittivity_in_the_slab's_middle_in_r²SCAN": 15.2, "change_of_the_vacuum_level_from_the_clean_face's_in_r²SCAN_eV": -0.23}, "lines": [{"line": "N 1s", "atom": "N1", "which_is": "N in NH2, bonded to 2 H, and to Ge of the surface", "atoms_like_it_with_itself": 1, "bond_lengths_ang": {"H": [1.01, 1.01], "surface Ge": [1.85]}, "height_over_the_clean_face's_outermost_heavy_atom_ang": 1.2, "binding_energy_eV": {"r²SCAN": 402.56, "HSE06": 402.53, "PBEsol": 402.57}, "shifts": [{"from": "free NH3's N bonded to 3 H", "eV": {"r²SCAN": -2.96, "HSE06": -2.99, "PBEsol": -2.95}, "initial-state_part_in_r²SCAN_eV": 0.61, "final-state_part_in_r²SCAN_eV": -3.57}], "in_r²SCAN": {"bader_charge_without_and_with_the_hole_e": [-1.3, -1.28], "species'_gain_of_bader_electrons_with_the_hole": 0.39, "correction_for_the_hole's_images_already_included_eV": 2.39}}, {"line": "Ge 3d5/2", "atom": "Ge2", "which_is": "surface Ge bonded to 3 Ge, and to N of the species", "atoms_like_it_with_itself": 1, "bond_lengths_ang": {"Ge": [2.45, 2.45, 2.54], "species N": [1.85]}, "height_over_the_clean_face's_outermost_heavy_atom_ang": -0.5, "binding_energy_eV": {"r²SCAN": 34.05, "HSE06": 34.07, "PBEsol": 34.05}, "shifts": [{"from": "the substrate's own line", "eV": {"r²SCAN": 0.25, "HSE06": 0.25, "PBEsol": 0.23}, "initial-state_part_in_r²SCAN_eV": -0.02, "final-state_part_in_r²SCAN_eV": 0.27}], "in_r²SCAN": {"bader_charge_without_and_with_the_hole_e": [0.57, 0.32], "correction_for_the_hole's_images_already_included_eV": 2.18}}, {"line": "Ge 3d5/2", "atom": "Ge3", "which_is": "surface Ge bonded to H and 3 Ge", "atoms_like_it_with_itself": 1, "bond_lengths_ang": {"H": [1.54], "Ge": [2.46, 2.46, 2.54]}, "height_over_the_clean_face's_outermost_heavy_atom_ang": -0.4, "binding_energy_eV": {"r²SCAN": 33.94, "HSE06": 33.98, "PBEsol": 33.93}, "shifts": [{"from": "the substrate's own line", "eV": {"r²SCAN": 0.14, "HSE06": 0.16, "PBEsol": 0.11}, "initial-state_part_in_r²SCAN_eV": -0.03, "final-state_part_in_r²SCAN_eV": 0.17}], "in_r²SCAN": {"bader_charge_without_and_with_the_hole_e": [0.29, 0.0], "correction_for_the_hole's_images_already_included_eV": 2.18}}], "agreement_of_the_functionals": {"shifts_whose_sign_they_agree_on": 3, "shifts_whose_sign_they_disagree_on": 0, "their_mean_span": "0.04 eV, or 3% of the shifts' mean size"}, "clean_face's_top_atoms'_binding_energies_in_r²SCAN_eV": ["Ge bonded to 3 Ge, 0.0 Å deep: 33.29", "Ge bonded to 4 Ge, 1.6 Å deep: 33.65", "Ge bonded to 3 Ge, 0.8 Å deep: 33.86"], "structure": {"about": "In Å, with z along the outward normal. The atoms with lines are numbered, and the rest of the species and the slab's nearest atoms follow.", "cell_ang": [[11.313, 0.0, 0.0], [0.0, 11.313, 0.0], [0.0, 0.0, 22.0]], "atoms": ["N1 0.00 0.00 0.00", "Ge2 -0.57 0.57 -1.66", "Ge3 -2.37 2.36 -1.61", "H -0.73 -0.44 0.56", "H 0.44 0.73 0.55", "H -2.79 2.79 -0.18", "Ge -1.70 -1.27 -2.83", "Ge 1.27 1.71 -2.83", "Ge -4.29 1.51 -2.87", "Ge -1.51 4.29 -2.86"]}, "run_times": ["the ground state of a slab in VASP, in PBEsol and then r²SCAN, with its answer to a field (76 atoms): 712 s on 16 vCPUs (AMD EPYC).", "the ground state of a slab in VASP, in PBEsol and then r²SCAN and then HSE06 (76 atoms): 1,779 s on 16 vCPUs (Intel Xeon).", "a core hole of a slab in VASP, in PBEsol and then r²SCAN, 3 runs (76 atoms): 407 to 716 s each on 16 vCPUs (AMD EPYC, Intel Xeon).", "a core hole of a slab in VASP, in PBEsol and then r²SCAN and then HSE06, 3 runs (76 atoms): 1,595 to 2,273 s each on 16 vCPUs (Intel Xeon)."]}